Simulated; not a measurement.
{"formula": "CsRbZrO3", "space_group": "C2/c", "property": "refractive index and optical absorption", "method": {"name": "r²SCAN by independent particles, moved to HSE06's gap, without excitons, local fields, phonons or spin–orbit coupling", "program": "dft", "known_error": "In our tests on 54 crystals with direct gaps over 1.2 eV, it missed the refractive index measured below the gap by 3% on average, while Abbe numbers were about a quarter too high, and absorption near the edge was often only half the measured."}, "notes": ["The remaining notes are on the crystal's structure and ground state.", "The gap in r²SCAN is typically 20 to 30% too narrow, by our tests."], "values": {"refractive_index_at_long_wavelengths": 1.77, "electronic_permittivity": 3.14, "refractive_index_at_589_nm": 1.8, "refractive_index_at_589_nm_by_polarisation": {"along a": 1.76, "perpendicular to the ab plane": 1.82, "along b": 1.83}, "birefringence_at_long_wavelengths": 0.07, "birefringence_at_589_nm": 0.073, "abbe_number": 40, "onset_of_direct_absorption_at_1_per_μm_eV": 5.54, "onset_above_band_gap_eV": 0.6, "onset_of_direct_absorption_at_10_per_μm_eV": 6.22, "direct_absorption_at_589_nm_per_μm": 0, "efficiency_of_an_ideal_solar_cell_0.5_μm_thick_by_direct_absorption_percent": 0.0}, "structure": {"cell": {"a": 6.682, "b": 12.991, "c": 5.969, "beta": 96.25}, "sites": [["Cs", "4e", 0, 0.2511, 0.25], ["Rb", "4e", 0, 0.5865, 0.25], ["Zr", "4e", 0, 0.9506, 0.25], ["O", "4e", 0, 0.802, 0.25], ["O", "8f", 0.1946, 0.0196, 0.4977]], "relaxed_in": "r²SCAN", "starting_structure": "a calculated one from the Alexandria database"}, "ground_state": {"method": "r²SCAN", "program": "dft", "energy_above_hull_meV_per_atom": 11, "magnetic_order": "none"}, "notes_on_the_results": {"notes": ["Every transition is moved up by 0.84 eV, which makes the least direct gap 4.94 eV, as in HSE06. That is also its band gap.", "The transition across r²SCAN's least direct gap, at Γ, is weak: its Kane energy 2|p|²/m is 0.08 eV, as a mean over polarisations. The first transition at that point whose mean Kane energy is 1 eV or more lies 1.33 eV higher.", "Direct absorption that is under 1 per μm, but can still matter in a thick piece, begins at the least direct gap of 4.94 eV.", "Some polarisation reaches 1 per μm at 5.28 eV, and at 6.18 eV all of them do, a spread of 0.90 eV. The first polarisation lies at 40° from a and the last along b, 90° apart.", "Up to 12 eV, the mean ε₂, smoothed by 0.1 eV, has a peak of 4.5 at 8.5 eV.", "The onsets share the error of HSE06's gap. In our tests on crystals other than halides to which it gave 4 to 6 eV, HSE06 missed 14 measured band gaps by 0.4 eV on average, nearly always too narrow, and 28 edges of absorption by as much, either way."]}, "run_times": {"this_property": ["HSE06 single point with band energies (12 atoms, 24 k-points, bands at 3 k-points): 9 s on 16 vCPUs (AMD EPYC).", "r²SCAN single point with independent-particle optics (12 atoms, 80 k-points, 107 bands, k·p interpolation between the k-points): 2.0 min on 4 vCPUs (Intel Xeon).", "r²SCAN single point with independent-particle optics (12 atoms, 80 k-points, 1 k-point for the optics, 36 empty bands): 15 s on 4 vCPUs (AMD EPYC).", "Together these used 11 vCPU-minutes."]}}